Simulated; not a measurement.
{"material": "amorphous SiO₂/largely crystalline HfO₂ with an oxide layer of 50% Cs and 50% Tl", "family": "dipole layers between amorphous silica and largely crystalline hafnia", "design": {"dopant": "Tl", "codopant": "Cs", "share": 50}, "added_cations_1e14_per_cm2": {"Cs": 3.63, "Tl": 3.63}, "method": "Learned potentials made this structure. NEP89 quenched the two films, and PET-MAD relaxed them, and then, with every mass set to 25 u, melted the middle of the stack at 5000 K, held it at 3200 K for 4.5 ps, cooled it to 1400 K in 9 ps and then to 100 K, and relaxed it. r²SCAN at 500 eV (PAW, Γ point, dipole correction) then relaxed it for up to 12 steps, towards 0.12 eV/Å. Atoms tagged 0 stayed where the potentials put them, and those tagged 2 moved as one body. The undoped stacks' and crystalline oxides' values were calculated beforehand in the DFT code, with the same PAW files. A threshold shift is the vacuum step of a blank, which is the same stack with a layer of HfO₂, less this stack's.", "check_against_measurements": "This method missed its check: for six elements, differences between mean shifts were 0.32 V off, where 0.25 was allowed and predicting no change gives 0.44. That supports a large change's direction, and not its size. The other quantities are unchecked. No measured shift was compared for Cs. No measured shift was compared for Tl.", "limits": "There is no silicon channel, gate metal or fixed charge, and the layer was put at the interface by hand. The potentials have no explicit long-range electrostatics. PET-MAD's energies favour large dipoles more than r²SCAN's do, so it probably exaggerates differences between layers. The slab's free faces can set its gap. The melt's height is fixed by an assumed volume for each oxide, which the added thickness mostly repeats.", "note": "This is one small glass. Its step scatters from glass to glass by 0.6 to 1.2 V, depending on the layer, so only the mean of many is a prediction. A state's shares are as the DFT code divides it among the atoms, and another division would give other shares.", "zero_of_the_shifts": "The blank only adds HfO₂ to HfO₂, which should shift nothing, yet its vacuum step lies 0.26 ± 0.05 V from that of the stack with no layer, for an unknown cause. So the zero of these shifts is unsure by about that much, and those from the blank were mostly more negative than the measured ones.", "threshold_shift_of_all_cells_V": {"mean": -1.722, "standard_error": 0.103, "cells": 122, "mean_from_the_stack_with_no_layer": -1.457}, "r2SCAN": {"vacuum_step_hafnia_less_silica_eV": 0.1, "slab_gap_eV": 3.281, "highest_filled_state_shares": {"Si": 0.0, "O": 0.67, "Hf": 0.03, "Tl": 0.28, "Cs": 0.01}, "lowest_empty_state_shares": {"Si": 0.01, "O": 0.28, "Hf": 0.05, "Tl": 0.62, "Cs": 0.04}, "threshold_shift_V": -2.032, "largest_force_left_eV_per_angstrom": 0.083, "dopants": {"Cs": {"effective_coordination_number": 4.72, "oxygen_bond_angstrom": 3.1, "share_of_its_oxygens_on_Si": 0.53, "share_of_its_oxygens_on_Hf": 0.47}, "Tl": {"effective_coordination_number": 2.83, "oxygen_bond_angstrom": 2.515, "share_of_its_oxygens_on_Si": 0.09, "share_of_its_oxygens_on_Hf": 0.91}}, "Si_O_Si_bridges": 47, "oxygens_on_one_Si": 2, "O_O_bonds": 0}, "structure_from_the_learned_potentials": {"cell_angstrom": [10.5, 10.5, 30.0], "elements": "Si O O O O Si Si O O O Si O Si O O Si Si O Si Si O O O O O O O Si O O Si O O O O O O O Si O Si Si O O Si O Si O O O O Si O O O O Si O O O Si O O Si O O Si O O Si Si Si O Hf Hf O O O O O O O O Hf O Hf O O O O O Hf O Hf O Hf O O O O O Hf Hf O O Hf Hf O O O O O Hf Hf O O O O Hf Hf O O O O Hf Hf O O O O Hf Hf O O Hf Hf O Hf Hf O O O Hf O O Tl Cs Tl Cs O Cs Tl O Cs O Tl", "tags": "000001011011011100101010101100101100001101100101011011011110000110100100221222121111112221212121122121112212111222111122122112111222222112212211111111111111", "positions_angstrom": [[2.89, 8.423, 5.893], [7.888, 6.806, 6.241], [8.286, 2.009, 7.22], [9.665, 8.575, 5.745], [4.387, 8.602, 5.318], [9.233, 2.03, 12.611], [6.776, 9.222, 8.775], [4.134, 3.301, 9.907], [0.18, 5.108, 12.667], [8.072, 8.752, 7.911], [10.286, 8.663, 11.411], [0.51, 5.304, 10.099], [1.938, 3.24, 6.96], [7.342, 10.476, 9.667], [8.398, 6.166, 13.524], [9.587, 6.041, 9.864], [1.843, 8.073, 8.434], [3.144, 2.26, 6.481], [7.94, 7.765, 13.385], [1.388, 6.0, 6.435], [6.167, 2.055, 10.649], [4.971, 0.527, 5.728], [1.232, 8.393, 12.198], [1.742, 9.541, 5.536], [8.596, 5.477, 11.02], [8.966, 5.626, 8.43], [9.931, 7.618, 10.193], [9.03, 5.053, 12.538], [0.643, 9.047, 7.893], [0.4, 2.81, 6.656], [0.35, 1.106, 10.221], [2.182, 4.626, 6.197], [4.043, 8.251, 11.865], [8.574, 3.538, 12.86], [7.006, 9.18, 5.483], [5.868, 2.868, 6.172], [1.496, 6.551, 7.966], [10.315, 5.756, 6.138], [2.549, 7.757, 11.462], [6.06, 8.267, 9.919], [8.16, 8.385, 6.316], [6.877, 0.677, 11.066], [7.992, 1.03, 12.16], [10.125, 0.452, 6.265], [8.85, 5.644, 6.806], [1.98, 1.433, 10.181], [0.329, 9.528, 6.355], [2.313, 8.192, 9.936], [4.987, 1.571, 8.232], [10.156, 2.155, 11.241], [2.466, 6.173, 11.741], [9.874, 1.693, 7.237], [0.011, 10.125, 10.764], [5.797, 10.159, 11.756], [2.157, 7.042, 5.458], [6.55, 7.7, 12.458], [5.618, 8.557, 11.469], [2.07, 3.682, 11.323], [7.66, 8.447, 14.759], [5.635, 9.435, 7.648], [4.702, 1.822, 6.639], [6.578, 3.609, 8.534], [3.113, 8.473, 7.51], [1.292, 5.076, 11.489], [9.989, 1.501, 13.883], [1.97, 3.516, 8.545], [2.554, 2.964, 9.946], [10.328, 1.296, 8.722], [8.047, 4.34, 6.342], [5.5, 2.667, 9.322], [7.188, 3.207, 7.064], [5.518, 9.542, 6.034], [3.528, 2.11, 22.854], [0.027, 0.64, 24.248], [3.622, 9.908, 20.562], [7.023, 2.11, 22.859], [5.272, 4.597, 24.624], [5.278, 7.038, 24.675], [8.744, 0.673, 20.73], [5.279, 9.847, 24.621], [9.107, 8.546, 12.493], [7.024, 3.489, 19.019], [10.222, 8.781, 18.904], [3.426, 0.337, 17.39], [3.036, 0.964, 19.509], [1.678, 2.441, 19.092], [0.024, 4.638, 22.667], [0.022, 7.361, 22.862], [0.033, 9.889, 22.663], [0.282, 1.092, 19.488], [1.78, 9.844, 24.618], [7.056, 10.101, 20.495], [3.525, 4.638, 22.669], [3.523, 4.967, 20.447], [0.025, 2.112, 22.861], [7.045, 4.843, 20.518], [1.79, 9.092, 20.972], [3.526, 7.359, 22.865], [8.773, 4.597, 24.623], [0.03, 3.694, 18.937], [7.03, 7.357, 22.856], [5.411, 2.179, 19.344], [8.645, 7.477, 19.103], [1.695, 5.924, 20.28], [1.78, 1.786, 24.671], [3.528, 0.64, 24.246], [5.32, 7.414, 19.344], [8.772, 7.042, 24.682], [8.71, 8.667, 21.024], [7.054, 0.996, 18.975], [8.908, 5.992, 20.48], [3.532, 9.884, 22.664], [7.026, 5.891, 24.251], [8.774, 3.227, 23.15], [9.082, 1.981, 17.267], [9.383, 6.572, 17.548], [5.275, 6.031, 20.858], [5.293, 0.699, 20.739], [7.024, 0.642, 24.25], [8.775, 8.477, 23.147], [3.565, 3.522, 19.0], [1.773, 4.594, 24.623], [8.78, 9.85, 24.615], [3.921, 6.154, 18.695], [0.06, 4.812, 20.6], [1.775, 8.475, 23.147], [6.889, 6.196, 18.891], [3.358, 10.009, 15.693], [5.261, 8.654, 21.01], [5.273, 1.79, 24.677], [5.275, 3.229, 23.149], [5.278, 8.475, 23.148], [1.769, 7.036, 24.677], [7.026, 9.887, 22.666], [0.021, 5.89, 24.253], [8.8, 2.144, 19.182], [1.78, 3.426, 21.002], [1.776, 3.228, 23.147], [3.523, 5.889, 24.254], [4.011, 9.12, 18.681], [8.774, 1.79, 24.676], [7.027, 4.635, 22.668], [10.394, 9.901, 20.522], [8.768, 3.486, 20.994], [5.301, 3.505, 20.982], [7.829, 5.176, 16.629], [6.994, 1.01, 15.501], [3.894, 4.271, 16.8], [10.163, 9.661, 15.985], [4.879, 1.639, 17.429], [4.804, 7.688, 15.241], [0.047, 3.166, 15.931], [6.99, 8.725, 18.954], [2.495, 1.08, 13.456], [1.988, 1.776, 17.19], [1.503, 7.109, 17.962]]}, "structure_after_r2SCAN": {"cell_angstrom": [10.5, 10.5, 30.0], "elements": "Si O O O O Si Si O O O Si O Si O O Si Si O Si Si O O O O O O O Si O O Si O O O O O O O Si O Si Si O O Si O Si O O O O Si O O O O Si O O O Si O O Si O O Si O O Si Si Si O Hf Hf O O O O O O O O Hf O Hf O O O O O Hf O Hf O Hf O O O O O Hf Hf O O Hf Hf O O O O O Hf Hf O O O O Hf Hf O O O O Hf Hf O O O O Hf Hf O O Hf Hf O Hf Hf O O O Hf O O Tl Cs Tl Cs O Cs Tl O Cs O Tl", "tags": "000001011011011100101010101100101100001101100101011011011110000110100100221222121111112221212121122121112212111222111122122112111222222112212211111111111111", "positions_angstrom": [[2.89, 8.423, 5.893], [7.888, 6.806, 6.241], [8.286, 2.009, 7.22], [9.665, 8.575, 5.745], [4.387, 8.602, 5.318], [9.262, 1.99, 12.584], [6.776, 9.222, 8.775], [4.134, 3.307, 9.889], [0.198, 5.108, 12.644], [8.072, 8.752, 7.911], [10.286, 8.643, 11.406], [0.526, 5.285, 10.077], [1.938, 3.24, 6.96], [7.332, 10.487, 9.639], [8.396, 6.125, 13.493], [9.6, 6.02, 9.867], [1.843, 8.073, 8.434], [3.144, 2.26, 6.481], [7.929, 7.714, 13.357], [1.388, 6.0, 6.435], [6.158, 2.042, 10.647], [4.971, 0.527, 5.728], [1.231, 8.363, 12.187], [1.742, 9.541, 5.536], [8.616, 5.429, 11.005], [8.966, 5.626, 8.43], [9.943, 7.597, 10.18], [9.05, 5.016, 12.528], [0.643, 9.047, 7.893], [0.4, 2.81, 6.656], [0.367, 1.085, 10.215], [2.182, 4.626, 6.197], [4.051, 8.24, 11.828], [8.617, 3.496, 12.846], [7.006, 9.18, 5.483], [5.868, 2.868, 6.172], [1.496, 6.551, 7.966], [10.315, 5.756, 6.138], [2.554, 7.746, 11.452], [6.07, 8.255, 9.899], [8.16, 8.385, 6.316], [6.88, 0.665, 11.054], [8.015, 1.012, 12.116], [10.125, 0.452, 6.265], [8.85, 5.644, 6.806], [1.996, 1.41, 10.151], [0.329, 9.528, 6.355], [2.312, 8.193, 9.928], [4.987, 1.571, 8.232], [10.171, 2.147, 11.208], [2.483, 6.157, 11.699], [9.874, 1.693, 7.237], [0.022, 10.1, 10.743], [5.826, 10.128, 11.742], [2.157, 7.042, 5.458], [6.56, 7.64, 12.406], [5.629, 8.532, 11.455], [2.079, 3.665, 11.315], [7.621, 8.381, 14.728], [5.635, 9.435, 7.648], [4.702, 1.822, 6.639], [6.578, 3.609, 8.534], [3.113, 8.473, 7.51], [1.305, 5.061, 11.47], [10.033, 1.396, 13.809], [1.97, 3.516, 8.545], [2.558, 2.947, 9.943], [10.328, 1.296, 8.722], [8.047, 4.34, 6.342], [5.5, 2.666, 9.327], [7.188, 3.207, 7.064], [5.518, 9.542, 6.034], [3.584, 1.865, 22.668], [0.084, 0.394, 24.061], [3.678, 9.652, 20.384], [7.08, 1.864, 22.672], [5.329, 4.352, 24.437], [5.335, 6.793, 24.488], [8.8, 0.403, 20.552], [5.336, 9.601, 24.434], [9.1, 8.51, 12.473], [7.086, 3.233, 18.839], [10.278, 8.527, 18.709], [3.488, 0.078, 17.226], [3.122, 0.724, 19.334], [1.741, 2.182, 18.918], [0.081, 4.392, 22.48], [0.078, 7.116, 22.675], [0.089, 9.643, 22.476], [0.368, 0.84, 19.376], [1.837, 9.598, 24.432], [7.103, 9.836, 20.315], [3.581, 4.393, 22.482], [3.58, 4.719, 20.259], [0.082, 1.867, 22.674], [7.104, 4.588, 20.332], [1.85, 8.832, 20.779], [3.582, 7.113, 22.678], [8.83, 4.352, 24.436], [0.098, 3.439, 18.742], [7.086, 7.112, 22.669], [5.455, 1.917, 19.189], [8.695, 7.233, 18.905], [1.747, 5.68, 20.082], [1.836, 1.54, 24.484], [3.585, 0.394, 24.059], [5.374, 7.153, 19.168], [8.828, 6.796, 24.495], [8.763, 8.403, 20.826], [7.104, 0.74, 18.812], [8.982, 5.728, 20.252], [3.588, 9.638, 22.477], [7.082, 5.646, 24.064], [8.83, 2.982, 22.963], [9.184, 1.66, 17.136], [9.389, 6.33, 17.322], [5.327, 5.786, 20.684], [5.348, 0.444, 20.574], [7.081, 0.396, 24.063], [8.832, 8.232, 22.96], [3.625, 3.271, 18.816], [1.83, 4.348, 24.436], [8.836, 9.605, 24.428], [3.991, 5.891, 18.496], [0.127, 4.554, 20.416], [1.832, 8.229, 22.96], [6.936, 5.932, 18.706], [3.444, 9.768, 15.519], [5.315, 8.406, 20.819], [5.33, 1.545, 24.49], [5.331, 2.984, 22.962], [5.335, 8.23, 22.961], [1.826, 6.79, 24.49], [7.083, 9.642, 22.479], [0.077, 5.644, 24.066], [8.861, 1.867, 19.053], [1.842, 3.185, 20.808], [1.833, 2.982, 22.96], [3.579, 5.644, 24.068], [4.065, 8.868, 18.486], [8.83, 1.545, 24.49], [7.083, 4.39, 22.481], [10.457, 9.628, 20.345], [8.835, 3.23, 20.805], [5.357, 3.261, 20.789], [7.854, 4.893, 16.503], [7.062, 0.731, 15.463], [4.002, 3.925, 16.606], [10.279, 9.471, 15.865], [4.926, 1.393, 17.255], [4.836, 7.403, 15.287], [0.067, 3.006, 15.911], [7.037, 8.472, 18.755], [2.529, 1.063, 13.548], [2.038, 1.504, 17.011], [1.559, 6.816, 17.784]]}, "run_times": ["melt and quench of 2 cells with the learned potential PET-MAD, 64 runs (156 atoms): 1,880 to 4,487 s each on 4 vCPUs (AMD EPYC, Intel Xeon).", "r²SCAN relaxation, 124 runs (156 atoms): 123 to 1,184 s each on 16 vCPUs (AMD EPYC, Intel Xeon).", "HSE06 single point, 4 runs (156 atoms): 455 to 1,571 s each on 16 vCPUs (AMD EPYC, Intel Xeon)."]}